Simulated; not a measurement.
{"material": "GaSe-type GaInS₂ (S–In–Ga–S from the bottom) on SnS₂, parallel", "series": ["One layer on SnS₂, parallel, on a common lattice: the upper layer changes", "GaSe-type GaInS₂ (S–In–Ga–S from the bottom) on one layer, parallel, on a common lattice: the lower layer changes"], "method": "Plane-wave PAW DFT in VASP, with static nuclei and a dipole correction, for a free-standing stack. It's relaxed in r²SCAN+rVV10 at 480 eV and 12×12 k-points, and again in each of rev-vdW-DF2, optB86b-vdW and LDA, on that method's own lattice. The layers are strained to one lattice, at which their tensions cancel, so there is no moiré. HSE06-D3(BJ) gives single points on the r²SCAN+rVV10 structures, at 350 eV and 9×9 k-points. Levels are generalised Kohn–Sham ones, on the mesh and the lines of symmetry, or for HSE06 on its mesh and at the main method's edges and valleys. Spin–orbit coupling is left out unless it's named, and starts with spin were tried in r²SCAN+rVV10. Each layer's type of structure is assumed, and it may never have been made in that form. The whole upper layer is shifted along the cell's long diagonal, and at each shift only its mean place in the plane is held. Each stacking keeps its symmetry, which in the hollows is threefold. Barriers and stresses are read from a Fourier series through those energies and slopes. Real bilayers switch by moving their walls, so the barrier gives no coercive field. The FFT grids are set by hand, so that compared runs share them, and VASP warns wherever one is under its accurate size.", "definitions": "In the eclipsed stacking the facing anions lie over each other, and the hollow ones are a third and two thirds of the cell's long diagonal from it. A stacking's letters are its planes' sites from the bottom, with capitals for the anions and a space between layers. Two layers are parallel if the sites run the same way from the first plane of each to its second. The binding energy is against the layers alone on the same lattice, per area of one interface, and a spacing is between the facing planes of atoms. The potential's step is the electrostatic potential in the vacuum above less that below, and so is positive where the dipole points up. An electron's vacuum level is that much higher below than above. The polarisation is the dipole per area, which is ε₀ times the step. The moved electrons are those that cross the middle of a gap as the layers are put together.", "known_errors": ["Against measurements, r²SCAN+rVV10's mean absolute error, as a share of their mean, is 16% for the steps of BN's and four dichalcogenides' parallel stacks of 2 to 6 layers (chiefly Wang et al., arXiv:2108.07659, and Cao et al., arXiv:2407.20303; 14 values, mostly too low; 18% in changes between like cases, with 13 of 16 the right way; mark met); 2.8% for a BN bilayer's steps up to 1.7 GPa (arXiv:2609.30491; 5 values, mostly too high; 13% in changes between like cases, with 10 of 10 the right way; mark met); 6% for the splittings at K between the layers of WSe₂ (2 values; 36% in changes between like cases, with 1 of 1 the right way; mark met); 7% for bilayers' shear modes (10 values, mostly too low; 29% in changes between like cases, with 4 of 4 the right way; mark met); 6% for their breathing modes (7 values, mostly too low; 48% in changes between like cases, with 5 of 5 the right way; mark met); 51% for a shear wall's width in WS₂ (Weston et al., arXiv:1911.12664, who don't define it; 1 value, too high; mark missed); 0.3% for hexagonal layers' lattice constants, against their bulk crystals' (11 values, mostly too high; 2.2% in changes between like cases, with 53 of 53 the right way; mark met); 1.6% for the distances between layers' middles, against their bulk crystals' (13 values, mostly too high; 3.4% in changes between like cases, with 67 of 67 the right way; mark met). The marks are our own, and were set beforehand.", "Barriers and binding energies weren't checked against measurements. In an early sample of these bilayers, the bridge's energy differs from the RPA's by 6% (40 cases, and 30% at worst) in r²SCAN+rVV10, and by 77% (40 cases, mostly above, and 124% at worst) in HSE06-D3(BJ). Neither the RPA nor HSE06-D3(BJ) has its own spacings, on which that energy depends steeply.", "The LDA has no long-range dispersion. Its binding energies in an early sample of bilayers differ from r²SCAN+rVV10's by 34% (144 cases, mostly below, and 50% at worst).", "In an early sample, Quantum ESPRESSO differs from VASP by 7% (47 cases, mostly below, and at worst −9.9 against +1.9 mV) in the step, and 11% (56 cases, mostly below, and 18% at worst) in the bridge's energy. Each such percentage is the sum of the differences' sizes over the sum of the values'. A later case can differ by more than the sample's worst.", "A Janus layer's own step differs between the codes through Quantum ESPRESSO's potentials, which were made for PBE. In one MoSSe layer its step is 11% under VASP's with PseudoDojo's and 5% over with SG15's, while harder potentials move VASP's by under 2%.", "Band edges and gaps weren't checked against measurements. These methods' gaps, HSE06's included, are usually under a free layer's quasiparticle gap."], "layers_from_the_bottom": [{"layer": "SnS₂", "structure": "octahedral (T)", "r²SCAN+rVV10": {"own_lattice_constant_A": 3.655, "strain_percent": 0.74, "size_of_its_own_step_V": 0.0}}, {"layer": "GaSe-type GaInS₂ (S–In–Ga–S from the bottom)", "structure": "of GaSe's type", "r²SCAN+rVV10": {"own_lattice_constant_A": 3.709, "strain_percent": -0.74, "size_of_its_own_step_V": 0.437}}], "symmetry": "The two hollow stackings aren't related by symmetry, so they can differ in energy, and their dipoles needn't be opposite.", "lattice_constant_A": {"r²SCAN+rVV10": 3.682, "rev-vdW-DF2": 3.705, "optB86b-vdW": 3.696, "LDA": 3.64}, "binding_energy_in_the_lower_hollow_meV_per_A2": {"r²SCAN+rVV10": 15.37, "LDA": 9.79}, "stackings": {"first hollow": {"sites": "AbC AbbA", "spacing_A": {"r²SCAN+rVV10": 3.074, "rev-vdW-DF2": 2.954, "optB86b-vdW": 2.966, "LDA": 2.811}, "potential's_step_mV": {"r²SCAN+rVV10": 439.8, "rev-vdW-DF2": 397.8, "optB86b-vdW": 404.8, "LDA": 431.0, "HSE06-D3(BJ)": 453.6}, "upward_force_left_on_the_upper_layer_eV_per_A_per_cell": {"HSE06-D3(BJ)": -0.08}, "electrons_moved_up_1e12_per_cm2": {"r²SCAN+rVV10": [-0.3]}, "shear_mode_of_rigid_layers_per_cm": {"r²SCAN+rVV10": 16.2, "rev-vdW-DF2": 17.7, "optB86b-vdW": 17.6, "LDA": 19.1}, "breathing_mode_of_rigid_layers_per_cm": {"r²SCAN+rVV10": 29.0, "rev-vdW-DF2": 29.4, "optB86b-vdW": 29.4, "LDA": 29.8}, "gap_eV": {"r²SCAN+rVV10": 1.539, "rev-vdW-DF2": 1.137, "rev-vdW-DF2 with spin–orbit coupling": 1.132, "optB86b-vdW": 1.182, "LDA": 1.119, "HSE06": 2.066}, "valence_and_conduction_edges_against_the_vacuum_above_eV": {"r²SCAN+rVV10": [-6.321, -4.782], "rev-vdW-DF2": [-6.244, -5.108], "rev-vdW-DF2 with spin–orbit coupling": [-6.238, -5.105], "optB86b-vdW": [-6.217, -5.035], "LDA": [-6.139, -5.02], "HSE06": [-6.616, -4.55]}, "their_places": {"r²SCAN+rVV10": ["0.28 of the way from Γ to K, with 15% and 85% on the layers from the bottom", "M, with 97% and 3% on the layers from the bottom"], "rev-vdW-DF2 with spin–orbit coupling": ["0.28 of the way from Γ to K, with 20% and 80% on the layers from the bottom", "M, with 96% and 4% on the layers from the bottom"], "HSE06": ["0.28 of the way from Γ to K, with 14% and 86% on the layers from the bottom", "M, with 97% and 3% on the layers from the bottom"]}}, "second hollow": {"sites": "AbC BccB", "energy_over_the_first_hollow_meV_per_cell": {"r²SCAN+rVV10": -3.13, "rev-vdW-DF2": 1.55, "optB86b-vdW": 1.22, "LDA": -0.62, "HSE06-D3(BJ)": 0.24}, "spacing_A": {"r²SCAN+rVV10": 3.084, "rev-vdW-DF2": 3.001, "optB86b-vdW": 3.007, "LDA": 2.869}, "potential's_step_mV": {"r²SCAN+rVV10": 438.6, "rev-vdW-DF2": 394.0, "optB86b-vdW": 401.8, "LDA": 427.8, "HSE06-D3(BJ)": 451.6}, "upward_force_left_on_the_upper_layer_eV_per_A_per_cell": {"HSE06-D3(BJ)": -0.077}, "electrons_moved_up_1e12_per_cm2": {"r²SCAN+rVV10": [-0.42]}, "shear_mode_of_rigid_layers_per_cm": {"r²SCAN+rVV10": 16.6, "rev-vdW-DF2": 16.5, "optB86b-vdW": 16.6, "LDA": 17.8}, "breathing_mode_of_rigid_layers_per_cm": {"r²SCAN+rVV10": 30.8, "rev-vdW-DF2": 31.1, "optB86b-vdW": 31.1, "LDA": 32.2}, "gap_eV": {"r²SCAN+rVV10": 1.528, "rev-vdW-DF2": 1.128, "rev-vdW-DF2 with spin–orbit coupling": 1.123, "optB86b-vdW": 1.174, "LDA": 1.118, "HSE06": 2.063}, "valence_and_conduction_edges_against_the_vacuum_above_eV": {"r²SCAN+rVV10": [-6.329, -4.8], "rev-vdW-DF2": [-6.265, -5.137], "rev-vdW-DF2 with spin–orbit coupling": [-6.257, -5.134], "optB86b-vdW": [-6.235, -5.061], "LDA": [-6.172, -5.054], "HSE06": [-6.623, -4.56]}, "their_places": {"r²SCAN+rVV10": ["0.28 of the way from Γ to K, with 14% and 86% on the layers from the bottom", "M, with 98% and 2% on the layers from the bottom"], "rev-vdW-DF2 with spin–orbit coupling": ["0.28 of the way from Γ to K, with 18% and 82% on the layers from the bottom", "M, with 97% and 3% on the layers from the bottom"], "HSE06": ["0.28 of the way from Γ to K, with 14% and 86% on the layers from the bottom", "M, with 98% and 2% on the layers from the bottom"]}}, "bridge": {"sites": "midway between the hollows", "energy_over_the_first_hollow_meV_per_cell": {"r²SCAN+rVV10": 13.24, "LDA": 16.57, "HSE06-D3(BJ)": 21.92}, "spacing_A": {"r²SCAN+rVV10": 3.196, "LDA": 2.983}, "potential's_step_mV": {"r²SCAN+rVV10": 432.2, "LDA": 416.7, "HSE06-D3(BJ)": 447.9}, "upward_force_left_on_the_upper_layer_eV_per_A_per_cell": {"HSE06-D3(BJ)": -0.076}}, "eclipsed": {"sites": "AbC CaaC", "energy_over_the_first_hollow_meV_per_cell": {"r²SCAN+rVV10": 68.15, "optB86b-vdW": 75.98, "LDA": 65.03, "HSE06-D3(BJ)": 105.74}, "spacing_A": {"r²SCAN+rVV10": 3.748, "rev-vdW-DF2": 3.662, "optB86b-vdW": 3.654, "LDA": 3.612}, "potential's_step_mV": {"r²SCAN+rVV10": 412.5, "rev-vdW-DF2": 349.6, "optB86b-vdW": 359.6, "LDA": 382.0, "HSE06-D3(BJ)": 434.0}, "upward_force_left_on_the_upper_layer_eV_per_A_per_cell": {"HSE06-D3(BJ)": -0.067}}}, "sliding_between_the_hollows": {"change_in_the_step_from_the_first_to_the_second_mV": {"r²SCAN+rVV10": -1.2, "rev-vdW-DF2": -3.8, "optB86b-vdW": -3.0, "LDA": -3.2, "HSE06-D3(BJ)": -2.0}, "half_the_change_in_polarisation_pC_per_m": {"r²SCAN+rVV10": 0.005, "rev-vdW-DF2": 0.017, "optB86b-vdW": 0.013, "LDA": 0.014, "HSE06-D3(BJ)": 0.009}, "methods_agree_on_that_change's_sign": "yes", "methods_agree_on_the_lower_hollow": "no", "barrier_from_the_lower_hollow_meV_per_cell": {"r²SCAN+rVV10": 16.42, "LDA": 17.21}, "barrier_from_the_lower_hollow_meV_per_A2": {"r²SCAN+rVV10": 1.399, "LDA": 1.5}, "barrier_from_the_higher_hollow_meV_per_cell": {"r²SCAN+rVV10": 13.29, "LDA": 16.59}, "largest_shear_stress_out_of_the_lower_hollow_MPa": {"r²SCAN+rVV10": 308.0, "optB86b-vdW": 336.0, "LDA": 352.0}}, "r²SCAN+rVV10_along_the_long_diagonal": {"shift_from_the_eclipsed_stacking_A": [0.0, 1.063, 2.126, 2.657, 3.189, 3.72, 4.252, 5.315], "energy_meV_per_cell": [68.15, 43.07, 0.0, 8.02, 13.24, 5.7, -3.13, 42.27], "spacing_A": [3.748, 3.466, 3.074, 3.142, 3.196, 3.147, 3.084, 3.461], "potential's_step_mV": [412.5, 420.6, 439.8, 435.8, 432.2, 434.5, 438.6, 419.4]}, "r²SCAN+rVV10_structure_in_the_second_hollow": {"cell_A": [[3.1888, -1.8411, 0.0], [3.1888, 1.8411, 0.0], [0.0, 0.0, 26.0]], "fractional_positions": {"S": "0.0000 0.0000 0.2892; 0.6667 0.6667 0.4013; 0.3333 0.3333 0.5199; 0.3333 0.3333 0.7096", "Sn": "0.3333 0.3333 0.3452", "In": "0.6667 0.6667 0.5691", "Ga": "0.6667 0.6667 0.6698"}}, "run_times": ["r²SCAN+rVV10 relaxation in VASP, 10 runs (3 to 4 atoms): 62 to 598 s each on 8 vCPUs (AMD EPYC, Intel Xeon).", "r²SCAN+rVV10 relaxation in VASP, 10 runs (4 to 7 atoms): 334 to 1,186 s each on 16 vCPUs (AMD EPYC, Intel Xeon).", "r²SCAN+rVV10 single point and bands in VASP, 2 runs (7 atoms): 288 to 345 s each on 32 vCPUs (AMD EPYC).", "r²SCAN+rVV10 single points in VASP, 2 runs (7 atoms): 951 to 1,050 s each on 16 vCPUs (AMD EPYC).", "rev-vdW-DF2 relaxation in VASP, 13 runs (3 to 7 atoms): 61 to 376 s each on 8 vCPUs (AMD EPYC, Intel Xeon).", "rev-vdW-DF2 relaxation in VASP, 5 runs (7 atoms): 221 to 579 s each on 16 vCPUs (AMD EPYC, Intel Xeon).", "rev-vdW-DF2 single point and bands in VASP, 2 runs (7 atoms): 163 to 185 s each on 16 vCPUs (AMD EPYC, Intel Xeon).", "rev-vdW-DF2 single point and bands with spin–orbit coupling in VASP, 2 runs (7 atoms): 553 to 622 s each on 32 vCPUs (AMD EPYC, Intel Xeon).", "rev-vdW-DF2 single points in VASP, 2 runs (7 atoms): 634 to 703 s each on 8 vCPUs (AMD EPYC).", "optB86b-vdW relaxation in VASP, 13 runs (3 to 7 atoms): 48 to 411 s each on 8 vCPUs (AMD EPYC, Intel Xeon).", "optB86b-vdW relaxation in VASP, 5 runs (7 atoms): 267 to 469 s each on 16 vCPUs (AMD EPYC, Intel Xeon).", "optB86b-vdW single point and bands in VASP, 2 runs (7 atoms): 152 to 153 s each on 16 vCPUs (AMD EPYC, Intel Xeon).", "optB86b-vdW single points in VASP, 2 runs (7 atoms): 377 to 568 s each on 8 vCPUs (AMD EPYC).", "LDA relaxation in VASP, 13 runs (3 to 7 atoms): 22 to 258 s each on 8 vCPUs (AMD EPYC, Intel Xeon).", "LDA relaxation in VASP, 5 runs (7 atoms): 303 to 459 s each on 16 vCPUs (AMD EPYC, Intel Xeon).", "LDA single point and bands in VASP, 2 runs (7 atoms): 97 to 324 s each on 16 vCPUs (AMD EPYC, Intel Xeon).", "LDA single points in VASP, 2 runs (7 atoms): 492 to 728 s each on 8 vCPUs (AMD EPYC).", "HSE06-D3(BJ) single point in VASP, 4 runs (7 atoms): 1,489 to 3,639 s each on 32 vCPUs (AMD EPYC).", "r²SCAN+rVV10 single points with spin in VASP, 2 runs (7 atoms): 834 to 1,335 s each on 16 vCPUs (AMD EPYC).", "r²SCAN+rVV10 single points of the layers, together and alone, in VASP, 2 runs (7 atoms): 275 to 405 s each on 16 vCPUs (AMD EPYC).", "r²SCAN+rVV10 relaxation in VASP (7 atoms): 639 s on 32 vCPUs (AMD EPYC)."]}